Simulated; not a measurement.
{"formula": "Cs", "space_group": "Fm-3m", "property": "relaxed structure and ground state", "method": {"name": "HSEsol", "program": "dft", "in_general": "The crystal is relaxed with density functional theory in a plane-wave PAW code, using HSEsol, a hybrid of PBEsol with a quarter of exact exchange at short range, with spin. DFT starts from a learned potential's guess (PET-MAD or PET-OMat) where that lies near the starting structure, and from the starting structure too where the guess goes far. A few collinear magnetic orders are tried wherever a moment survives, and the relaxation keeps the starting symmetry unless such an order lowers it. All this is at 0 K, for perfectly ordered crystals, without zero-point energy, spin–orbit coupling, a Hubbard U or long-range dispersion forces. Here r²SCAN relaxes each crystal first and searches its magnetic orders. HSEsol then relaxes it again on a coarser k-mesh, and its energy is corrected to the usual mesh by the change that r²SCAN shows between the two. In HSE06, where we tested it, that leaves an error of about 2 meV per atom in an insulator, and up to 20 in a metal. Where both functionals give a crystal no moments and a gap of over 0.15 eV, and r²SCAN shows that the coarser mesh displaces its structure, that is corrected in the same way.", "caveats": ["HSEsol keeps HSE06's screening length, which HSE06's authors chose partly by its agreement with 13 solids' measured band gaps."]}, "notes": ["HSEsol began from r²SCAN's result, and ran on a coarser k-mesh. Its energy is corrected to the usual mesh by the change that r²SCAN shows between the two, which in a metal leaves it uncertain by 5 to 20 meV per atom."], "structure": {"cell": {"a": 7.716}, "sites": [["Cs", "4a", 0, 0, 0]], "relaxed_in": "HSEsol", "starting_structure": "a calculated one from the Materials Project", "before_relaxation": {"space_group": "Fm-3m", "cell": {"a": 7.897}, "sites": [["Cs", "4a", 0, 0, 0]]}}, "values": {"volume_Å3_per_atom": 114.83, "density_g_per_cm3": 1.92, "formation_energy_eV_per_atom": 0.0, "band_gap_eV": 0.0, "magnetic_order": "none"}, "notes_on_the_results": {"notes": ["Relaxed Cs: space group Fm-3m, 1 atom in the primitive cell, 114.83 Å³ per atom, 1.92 g/cm³", "Neighbours: Cs has 12 Cs at 5.46 Å [cuboctahedron].", "Formation energy: 0.000 eV per atom, from bcc Cs (space group Im-3m).", "Magnetism: no moments.", "r²SCAN had relaxed the crystal to 124.48 Å³ per atom.", "Band gap (HSEsol): none, so it is a metal."]}, "run_times": {"this_calculation": ["r²SCAN single point, 3 runs (1 atom): from 3 s (7×7×7 k-mesh) to 5 s (12×12×12 k-mesh) on 4 vCPUs (AMD EPYC), summing to 12 s.", "r²SCAN relaxation, 2 runs (1 atom): 6 s (9×9×9 k-mesh, 6 steps) and 7 s (12×12×12 k-mesh, 4 steps) on 4 vCPUs (AMD EPYC).", "HSEsol relaxation (1 atom, 7×7×7 k-mesh, 5 steps): 58 s on 16 vCPUs (AMD EPYC).", "Together these used 17 vCPU-minutes."]}}